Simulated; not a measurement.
{"formula": "KPaO2Se", "space_group": "P4mm", "property": "spin–orbit splittings at the band edges", "method": {"name": "r²SCAN with spin–orbit coupling", "program": "dft", "known_error": "In our tests on 11 semiconductors with no atom heavier than tellurium, r²SCAN's split-off energies were typically 5% under the measured ones (in Carrier and Wei, arXiv:cond-mat/0403409), while its gaps are usually too narrow, and its spin splittings have had only one test against measurement (Sakano et al., arXiv:1205.3005)."}, "notes": ["The bands, and so the gap, were made self-consistent with spin–orbit coupling, with no atom moved.", "The remaining notes are on the crystal's structure and ground state.", "Few compounds of Pa have been made, so a missing competing phase is likelier than usual.", "Where empty 5f levels set the gap, that in r²SCAN can be far narrower than a hybrid functional's, and we haven't tested it against measurement.", "With spin–orbit coupling a gap in r²SCAN is usually too narrow, so it needn't be nearer the real one than the gap without."], "values": {"r²SCAN_gap_without_the_coupling_eV": 1.96, "r²SCAN_gap_with_the_coupling_eV": 1.55, "valence_top_at": "Γ", "conduction_bottom_at": "A", "valence_spin_splitting_meV": 0, "valence_spin_splitting_coefficient_α_eV_Å": "under 0.05", "conduction_spin_splitting_meV": 0, "conduction_spin_splitting_coefficient_α_eV_Å": "under 0.05"}, "structure": {"cell": {"a": 4.304, "c": 5.74}, "sites": [["K", "1a", 0, 0, 0], ["Pa", "1b", 0.5, 0.5, 0.3869], ["O", "2c", 0.5, 0, 0.3571], ["Se", "1b", 0.5, 0.5, 0.8764]], "relaxed_in": "r²SCAN", "starting_structure": "a calculated one from the Alexandria database"}, "ground_state": {"method": "r²SCAN", "program": "dft", "energy_above_hull_meV_per_atom": 62, "magnetic_order": "none"}, "notes_on_the_results": {"notes": ["Without the coupling, neither edge is a threefold level that lies clear of the other bands, so no split-off energy is given.", "Spins at the valence edge: the band's two branches lie within 1 meV of each other. Near Γ they have no splitting that is linear in k, or one with a coefficient under 0.05 eV Å. The fit gives about 0.005, which is too small to be resolved here.", "Spins at the conduction edge: the band's two branches lie within 1 meV of each other. Near A they have no splitting that is linear in k, or one with a coefficient under 0.05 eV Å. The fit gives about 0.017, which is too small to be resolved here."]}, "run_times": {"this_property": ["r²SCAN+SOC single point with band energies (5 atoms, 96 k-points, with a search for the band edges over many further k-points): 11 s on 16 vCPUs (Intel Xeon)."]}}